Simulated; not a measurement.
{"property": "capture of carriers at a defect's level", "host": "wurtzite AlN", "formula": "AlN", "space_group": "P6_3mc", "defect": "Mg on a site of Al next to Ti on a site of Al", "symbol": "Mg_Al–Ti_Al", "level": "(0/-1)", "series": ["Capture at the levels of Mg_Al–Ti_Al in wurtzite AlN", "Capture at the (0/-1) level of Mg_Al in wurtzite AlN, alone and with a neighbouring defect", "Capture at the (0/-1) level of Ti_Al in wurtzite AlN, alone and with a neighbouring defect"], "method": "Every value is calculated by DFT, and not measured, in our plane-wave PAW DFT code. Each is under its method's name: the screened hybrid HSE06; DD-r²SCAN, which is r²SCAN with a share of 1/ε∞ = 0.236 of unscreened exact exchange; the middle-range hybrid HISS; or plain r²SCAN, whose gap is too narrow. The cell has 160 sites, on r²SCAN's lattice, with one mean-value k-point and smooth cutoffs centred on 480 eV (HSE06 and HISS) and 510 eV (DD-r²SCAN and r²SCAN). Each charge's start came from a search of many sites, shapes and spins in r²SCAN and HSE06, on an earlier build. HSE06 relaxed those starts. To find two states that a downhill path joins, one charge's structure is then given the other charge and relaxed. Each method relaxed both states at those spins, and followed each along the line through the minima, with closed shells kept unpolarised. Lower electronic states were searched for at both minima's structures, and not at the other points. The points take a looser SCF tolerance than the default, which moved a test's energy by under 0.2 meV. Where the carrier leaves its orbital on the defect, the difference of the two curves is extended as a straight line. Levels have Kumagai and Oba's correction (Phys. Rev. B 89, 195205), and count from that method's own band edges. The ions beyond the cell are added, as a second vibration that a point charge displaces, to the relaxation energies, Huang–Rhys factors, light, barriers and cross-sections. Cross-sections follow Alkauskas, Yan and Van de Walle (Phys. Rev. B 90, 075202), on each method's anharmonic curves. All take HSE06's electron–phonon coupling with the bands within 26 meV of the edge, uncorrected for the cell's charge, and a point charge's Sommerfeld factor at HSE06's harmonic mean mass. That analysis is by our own code. There is no spin–orbit coupling, dispersion term, vibrational entropy or narrowing of the gap by vibrations.", "lab_check": {"result": "This kind missed most of the marks that were set before it was compared with measurements. Only its levels passed. The figures are HSE06's, mostly for Si, Ge and GaN, and no gate oxide or silicon nitride was checked.", "levels": "Passed in HSE06 and DD-r²SCAN, and missed in the other two. 55 of 57 were found, and missed by 0.13 eV on average (10% of the gap), and by up to 0.67. DD-r²SCAN's missed by 0.13, HISS's by 0.18 and r²SCAN's by 0.28. Differences within a host missed by 0.14 eV, which is 90% of their mean size, though those over 0.2 eV had the right sign in 93% of pairs. The only three in oxides (Ga₂O₃ and ZnO) were all about 0.4 eV too shallow (34 to 71% of their depth). HSE06's gaps of GaN and AlN are 8% too narrow, and the other hybrids' 5 to 16% too wide. Oxides' gaps may be further off.", "relaxation_energies": "Missed. 20 were too large by 0.17 eV on average (53% of the measured mean), as an offset and not a factor, and the other hybrids' were larger still. In GaN about 0.07 eV of that comes from how the measured ones are defined. Changes within a host were good to 28%, and those over 0.1 eV had the right sign in 96% of pairs. Ten phonon energies were 37% too low, largely as they leave out the ions beyond the cell.", "light": "Missed. All 16 energies were too low, by 0.45 eV on average (17%; DD-r²SCAN's missed by 12% and HISS's by 11%) and by up to 1.3 in ZnO, though changes over 0.2 eV within a host all had the right sign. Ten widths in GaN were within 11% on average, but their order was unreliable.", "cross_sections": "Missed badly. 30 of 44 got a value. The 16 that release under three times their relaxation energy were off by a median factor of 10, and by up to 10⁵. The other 14 were off by a median factor of about 6,000, and by up to 10¹⁰ or more, nearly all too low, as were all 7 at attractive centres.", "barriers": "Missed. The cross-sections' own had a value for only 11, which missed by 0.02 eV on average, or as much as their size. Of the 16 classical barriers on the curves, 8 were under 0.1 eV, and the rest were 0.12 to 2.3 eV. So a high barrier or a small cross-section here doesn't show that the real capture is slow."}, "known_error": "A random sample, of 69 levels of 25 defects, was repeated in HSE06 in a cell about twice as large, at one k-point. In gaps over 2 eV the levels moved by 0.3% of the gap on average, the relaxation energies by 1.5% of their mean and the barriers by 5% of theirs. In narrower gaps those were 1.3%, 7% and 27%, the last mostly in a few cases. Cross-sections typically moved under twofold, but at worst by over 10⁵ (in Ge). By the later, fuller set of those repeats, about one in nine distances between the minima, and one in seven Huang–Rhys factors, moved by 10% or more. Searching 26 crossings in all coordinates changed their barriers by about 20% of their mean, and lowered 5 by over 0.1 eV. In a small cell, VASP's HSE06 repeated 172 sums of the two relaxation energies to 0.3% of their mean in the wider gaps, and to 0.5% in the narrower. In one more it ended in another electronic state, and was 55% higher. A barrier that rests on an extended curve is rough. Searching 61 defects again, with three times the random moves, found a lower state at 7 of their 183 stable charges (4%).", "definitions": "Q is the mass-weighted distance along the straight line from the higher charge's minimum (x = 0) to the lower's (x = 1). A charge's relaxation energy is its energy at the other's structure above its own minimum. Its phonon energy is from the cell's curvature along Q about that minimum, and its Huang–Rhys factor counts the phonons in its relaxation. A barrier on the curves is the least classical energy at which the two states meet, with the carrier at its band's edge. Tunnelling or a crossing off the line can make a real activation energy far lower, and a repulsive centre's field adds to it. Marcus's is (released − λ)²/4λ, for the mean relaxation energy λ, where the two are within twofold. A capture is inverted if it releases more than the final charge's relaxation energy. Light's energies are vertical ones, between the level and that band's edge. They're given where they lie in the gap and both charges keep the carrier on the defect, and don't show that it glows. A width is at half height, for a Gaussian. It takes one vibration along the line for all those in the cell, and so is narrower than they would give wherever soft and stiff ones both take part. A cross-section is for direct capture by many phonons alone, into one final structure, and is the coefficient over √(3kT/m), with the density-of-states mass. It leaves out capture through excited or hydrogen-like states, other vibrations, Auger capture and light, so a real one can be far larger. The carrier is taken to be in its band, though many oxides trap holes by themselves. A host's atom between the sites, with an empty site beside it, has sometimes just swung aside by about 1 Å, with its bonds whole. A small v is a vacancy.", "band_gap_eV": {"HSE06": 5.59, "DD-r²SCAN": 6.65, "HISS": 6.62, "r²SCAN": 4.91}, "level_above_valence_band_eV": {"HSE06": 4.07, "DD-r²SCAN": 4.45, "HISS": 4.22, "r²SCAN": 3.74}, "distance_between_the_minima_u½Å": {"HSE06": 1.12, "DD-r²SCAN": 1.14, "HISS": 1.13, "r²SCAN": 1.13}, "longest_move_of_an_atom_Å": {"HSE06": 0.1, "DD-r²SCAN": 0.11, "HISS": 0.11, "r²SCAN": 0.1}, "part_of_each_relaxation_energy_from_ions_beyond_the_cell_eV": 0.2, "states": [{"charge": 0, "net_spin_μB": 0, "structure_in_HSE06": "One Mg lies on a 4-fold site of Al, with 4 N at 2.00 to 2.10 Å. One Ti lies on a 4-fold site of Al, with 4 N at 1.85 to 1.94 Å. Those two atoms are 3.10 Å apart.", "relaxation_energy_eV": {"HSE06": 0.86, "DD-r²SCAN": 0.91, "HISS": 0.96, "r²SCAN": 0.8}, "phonon_energy_meV": {"HSE06": 70, "DD-r²SCAN": 71, "HISS": 74, "r²SCAN": 66}, "Huang_Rhys_factor": {"HSE06": 11.0, "DD-r²SCAN": 12.0, "HISS": 12.0, "r²SCAN": 11.0}}, {"charge": -1, "net_spin_μB": 1, "structure_in_HSE06": "One Mg lies on a 4-fold site of Al, with 4 N at 2.01 to 2.06 Å. One Ti lies on a 4-fold site of Al, with 4 N at 1.90 to 2.09 Å. Those two atoms are 3.00 Å apart.", "relaxation_energy_eV": {"HSE06": 0.85, "DD-r²SCAN": 0.91, "HISS": 0.96, "r²SCAN": 0.78}, "phonon_energy_meV": {"HSE06": 64, "DD-r²SCAN": 65, "HISS": 68, "r²SCAN": 61}, "Huang_Rhys_factor": {"HSE06": 12.0, "DD-r²SCAN": 13.0, "HISS": 13.0, "r²SCAN": 11.0}}], "electron_capture": {"reaction": "Mg_Al–Ti_Al(0) + e⁻ → Mg_Al–Ti_Al(-1)", "centre": "neutral", "energy_released_eV": {"HSE06": 1.52, "DD-r²SCAN": 2.2, "HISS": 2.4, "r²SCAN": 1.16}, "barrier_on_the_curves_eV": {"r²SCAN": 0.05}, "Marcus's_barrier_eV": {"HSE06": 0.13, "DD-r²SCAN": 0.45, "HISS": 0.54, "r²SCAN": 0.04}, "emitted_light_eV": {"HSE06": 0.67, "DD-r²SCAN": 1.29, "HISS": 1.44, "r²SCAN": 0.38}, "its_width_at_0_K_eV": {"DD-r²SCAN": 0.63, "HISS": 0.65}, "absorbed_light_that_frees_the_carrier_eV": {"HSE06": 2.38, "DD-r²SCAN": 3.11, "HISS": 3.35, "r²SCAN": 1.96}, "doubts_on_the_cross_section": "The coupling along the line is very weak, as it is where symmetry forbids it, so other vibrations, or a band just past the edge, may carry the capture. With the coupling at Mg_Al–Ti_Al(0) instead, HSE06 gives 1.9e-21 cm².", "direct_multiphonon_cross_section_at_300_K_cm²": {"HSE06": 5.3e-20, "DD-r²SCAN": 3.4e-22, "HISS": 1.2e-22, "r²SCAN": 2.4e-19}, "its_range_among_the_hybrids_in_decades": 2.6, "in_HSE06": {"coupling_eV_per_u½Å": 0.0006, "coupling_taken_at": "Mg_Al–Ti_Al(-1)", "Sommerfeld_factor_at_300_K": 1.0, "coefficient_at_300_K_cm³_per_s": 1.1e-12, "cross_section_cm²": {"150 K": 6.3e-20, "450 K": 5.6e-20}, "its_activation_energy_near_300_K_eV": 0.0}}, "hole_capture": {"reaction": "Mg_Al–Ti_Al(-1) + h⁺ → Mg_Al–Ti_Al(0)", "centre": "attractive", "energy_released_eV": {"HSE06": 4.07, "DD-r²SCAN": 4.45, "HISS": 4.22, "r²SCAN": 3.74}, "barrier_on_the_curves_eV": {"HSE06": "over 2.5", "DD-r²SCAN": "over 2.5", "HISS": "over 2.5", "r²SCAN": "over 2.5"}, "Marcus's_barrier_eV": {"HSE06": "over 2.5", "DD-r²SCAN": "over 2.5", "HISS": "over 2.5", "r²SCAN": "over 2.5"}, "emitted_light_eV": {"HSE06": 3.21, "DD-r²SCAN": 3.54, "HISS": 3.26, "r²SCAN": 2.94}, "its_width_at_0_K_eV": {"HSE06": 0.6, "DD-r²SCAN": 0.61, "HISS": 0.63, "r²SCAN": 0.57}, "absorbed_light_that_frees_the_carrier_eV": {"HSE06": 4.93, "DD-r²SCAN": 5.36, "HISS": 5.18, "r²SCAN": 4.53}, "doubts_on_the_cross_section": "In HSE06 the capture releases over three times its relaxation energy, where one vibration gives far too little, and other routes usually take over. The coupling along the line is very weak, as it is where symmetry forbids it, so other vibrations, or a band just past the edge, may carry the capture. An attractive centre often captures much faster through its hydrogen-like states.", "direct_multiphonon_cross_section_at_300_K_cm²": {"HSE06": "under 1e-24", "DD-r²SCAN": "under 1e-24", "HISS": "under 1e-24", "r²SCAN": "under 1e-24"}, "in_HSE06": {"coupling_eV_per_u½Å": 0.0012, "coupling_taken_at": "Mg_Al–Ti_Al(0)", "Sommerfeld_factor_at_300_K": 16.0}}, "agreement_between_methods": {"the_level_lies": {"in the gap's upper half": "HSE06, DD-r²SCAN, HISS and r²SCAN"}, "the_lower_barrier_on_the_curves_is": {"the electron's": "HSE06, DD-r²SCAN, HISS and r²SCAN"}, "the_electron's_capture_is": {"inverted": "HSE06, DD-r²SCAN, HISS and r²SCAN"}, "the_hole's_capture_is": {"inverted": "HSE06, DD-r²SCAN, HISS and r²SCAN"}, "range_of_λ_among_the_hybrids_as_percent_of_its_mean": 11}, "atoms_in_HSE06": {"orbital_that_takes_the_carrier": "By Löwdin's projections at x = 0.5 and one k-point, which can make like atoms differ, it has 83% on Ti1 (mostly d), and 0% on the half of the atoms that is furthest from the defect.", "bonds_and_near_distances_that_change_most_Å_from_0_to_-1": ["N4–Ti1 1.938 → 2.088", "N3–Ti1 1.922 → 2.017", "N2–Ti1 1.921 → 2.013", "Al1–N3 1.937 → 1.886", "N3–Al3 1.906 → 1.855", "Al2–N2 1.906 → 1.856"], "columns": "atom | place at x = 0, in Å from the defect's middle | move to x = 1, in Å | moments at x = 0 and 1, in μB | Bader charges likewise", "nearest_atoms": ["Mg1 | 0.79 0.45 -1.26 | 0.01 0.01 0.02 | 0.00 0.01 | 1.69 1.68", "Ti1 | -0.79 -0.45 1.26 | 0.03 0.02 -0.09 | 0.00 0.82 | 2.11 1.83", "N1 | 0.78 0.45 0.84 | 0.09 0.05 -0.01 | 0.00 0.00 | -2.13 -2.23", "N2 | -2.37 0.47 0.70 | -0.09 0.03 -0.03 | 0.00 0.02 | -2.23 -2.34", "N3 | -0.78 -2.29 0.70 | -0.02 -0.09 -0.03 | 0.00 0.02 | -2.23 -2.34", "N4 | -0.80 -0.46 3.19 | 0.01 0.01 0.07 | 0.00 0.03 | -2.23 -2.35", "N5 | 2.44 -0.52 -1.82 | 0.00 0.00 -0.01 | 0.00 0.00 | -2.46 -2.46", "N6 | 0.77 2.38 -1.82 | 0.00 0.01 0.00 | 0.00 0.00 | -2.46 -2.46", "N7 | -0.90 -0.52 -1.79 | 0.00 0.00 0.03 | 0.00 0.00 | -2.46 -2.46", "Al1 | -0.80 -2.27 -1.24 | -0.01 -0.02 0.02 | 0.00 0.01 | 2.48 2.48", "Al2 | -3.93 -0.46 1.30 | 0.00 0.01 0.00 | 0.00 0.01 | 2.48 2.48", "Al3 | -2.36 -3.17 1.30 | 0.01 -0.01 0.00 | 0.00 0.01 | 2.48 2.48"]}, "curves_in_HSE06": {"columns": "x | Q in u½Å | the cell's energy in eV above its own minimum, of Mg_Al–Ti_Al(0) | of Mg_Al–Ti_Al(-1). Brackets mark a point that the curve leaves out, as one charge's electrons are changing their state there or before it, and a dash one that wasn't obtained.", "points": ["-1.74 | -1.94 | 2.620 | –", "-1.31 | -1.46 | 1.418 | (3.651)", "-0.88 | -0.98 | 0.617 | 2.409", "-0.45 | -0.50 | 0.152 | 1.398", "0.00 | 0.00 | 0.000 | 0.653", "0.25 | 0.28 | 0.044 | 0.362", "0.50 | 0.56 | 0.173 | 0.159", "0.75 | 0.84 | 0.381 | 0.039", "1.00 | 1.12 | 0.662 | 0.000", "1.47 | 1.65 | 1.375 | 0.133", "2.01 | 2.24 | 2.438 | 0.588", "2.57 | 2.87 | 3.817 | 1.387", "3.18 | 3.55 | 5.565 | 2.585"]}, "host_crystal": {"primitive_cell_Å": ["3.1071 0.0000 0.0000", "-1.5536 2.6908 0.0000", "0.0000 0.0000 4.9789"], "supercell_matrix": [[-4, 0, 0], [1, -2, 2], [2, 5, 0]], "nearest_image_Å": 12.4, "means_over_directions_in_r²SCAN": {"optical_permittivity": 4.24, "static_permittivity": 8.23, "mean_longitudinal_optical_phonon_meV": 113}, "masses_of_one_band_and_valley_in_HSE06": {"electron": {"density_of_states": 0.3, "harmonic_mean": 0.3}, "hole": {"density_of_states": 1.6, "harmonic_mean": 0.64}}}, "run_times": ["HSE06 relaxation and search for lower electronic states in our DFT code, 3 runs (160 atoms): 21 to 28 s each on one H100.", "HSE06 in our DFT code: both charges' relaxations, the points of both curves, and the searches for lower electronic states (160 atoms): 149 s on one H100.", "HSE06 relaxation of the perfect supercell, and band edges in the primitive cell, in our DFT code (160 atoms): 16 s on one H200.", "HSE06 electron–phonon couplings with the band edges in our DFT code (160 atoms): 105 s on one H100.", "DD-r²SCAN in our DFT code: both charges' relaxations, the points of both curves, and the searches for lower electronic states (160 atoms): 165 s on one H100.", "DD-r²SCAN relaxation of the perfect supercell, and band edges in the primitive cell, in our DFT code (160 atoms): 17 s on one H200.", "HISS in our DFT code: both charges' relaxations, the points of both curves, and the searches for lower electronic states (160 atoms): 240 s on one H100.", "HISS relaxation of the perfect supercell, and band edges in the primitive cell, in our DFT code (160 atoms): 34 s on one H200.", "r²SCAN in our DFT code: both charges' relaxations, the points of both curves, and the searches for lower electronic states (160 atoms): 530 s on 32 vCPUs (AMD EPYC 9755).", "r²SCAN relaxation of the perfect supercell, and band edges in the primitive cell, in our DFT code (160 atoms): 12 s on one H200."]}